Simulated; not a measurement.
{"formula": "Ir2Ta9S6", "space_group": "P-62m", "property": "optical response and colour of a metal", "method": {"name": "r²SCAN", "program": "dft", "known_error": "In our tests on 21 metals, its reflectance near 633 nm missed the measured one by 4 percentage points in the median, but by 19 to 28 in copper, TiN and AuAl₂, and in an earlier test by 38 in VN."}, "notes": ["The spectrum is that of independent particles, without local fields or spin–orbit coupling. The free electrons' damping isn't calculated, but taken as 0.1 eV. The transitions between bands are smeared by 0.1 eV, and their lifetimes, which would smooth peaks and dips, are left out.", "A reflectance is a flat surface's at normal incidence, and the colour is that of its mirror reflection in daylight. They and ε are means over polarisations. The film is free-standing and has that mean ε, and the sunlight is AM1.5G. The sphere is far smaller than the wavelength, and a value for a range is a mean over photon energy.", "The lowest plasmon is taken as the first energy at which ε₁ rises through zero with an ε₂ under 2, or under 5 if that zero is sharp. The strongest peak of energy loss can lie far higher. Over 8 eV ε₁ often grazes zero, so the plasmon can be many eV wide, and another zero could have counted. Its energy hasn't been tested against measurement."], "caution": "Some of these results are doubtful; see the notes after them.", "structure": {"cell": {"a": 10.454, "c": 3.374}, "sites": [["Ir", "2c", "1/3", "2/3", 0], ["Ta", "3f", 0.4607, 0, 0], ["Ta", "6k", 0.1964, 0.7435, 0.5], ["S", "3f", 0.707, 0, 0], ["S", "3g", 0.2814, 0, 0.5]], "relaxed_in": "r²SCAN", "starting_structure": "a guess, made by putting other elements into another crystal's structure, and relaxing or resizing it with learned potentials"}, "values": {"unscreened_plasma_energy_of_free_electrons_eV": 1.86, "least_unscreened_plasma_energy_over_polarisations_eV": 0.84, "polarisation_of_plasmon_and_onset": "along c", "lowest_plasmon_eV": 21.86, "interband_onset_eV": null, "reflectance_percent": {"450 nm": 46, "550 nm": 49, "633 nm": 52, "650 nm": 52}, "permittivity_at_633_nm": {"ε1": 6.3, "ε2": 22}, "interband_ε2": {"0.5 eV": 47, "0.75 eV": 38, "1 eV": 24, "1.25 eV": 20, "1.5 eV": 20, "2 eV": 21, "3 eV": 17, "5 eV": 10}, "colour_CIELAB": {"L*": 76, "a*": 2, "b*": 3, "C*": 4}, "sunlight_absorbed_by_an_opaque_piece_percent": 49, "daylight_through_a_10_nm_film_percent": 24, "width_of_hyperbolic_range_eV": 0.0, "absorption_of_a_small_sphere_in_water_um2_per_um3": {"400 to 700 nm": 12, "700 to 1350 nm": 4.5}, "mean_interband_ε2_from_800_to_2500_nm": 29}, "ground_state": {"method": "r²SCAN", "program": "dft", "energy_above_hull_meV_per_atom": 77, "magnetic_order": "none"}, "notes_on_the_results": {"notes": ["The free electrons' plasma energy is 1.86 eV (0.8 across c and 3.0 along c). The plasmon is given for light polarised along c, where the crystal conducts best. That polarisation's ε₁ first rises through zero at 1.29 eV, but with an ε₂ of 19 that is too damped to count as a plasmon. The lowest zero that is sharp, or has little loss, is the plasmon at 21.86 eV.", "For light polarised along c, the ε₂ of the transitions between bands is already over 1 at 0.3 eV, the lowest energy that is looked at, so no onset is given. A clear window, in which it stays under 1 just above the plasmon, is looked for only where the plasmon lies under 5 eV.", "At 633 nm, by axis, ε is 9.9 + 22i across c and −1.0 + 23i along c. Depending on the polarisation, it reflects 50% across c and 56% along c, a contrast of 6 points.", "The absorption of a small sphere of it in water has no strong, clear peak between 0.5 and 5 eV, but rises to 41 μm² per μm³ by 5 eV. The sphere's plasmon needs ε₁ near −3.5 and a small ε₂.", "From 5.25 eV to 7.60 eV, ε₁ is negative for one polarisation and positive for another, and that is the widest of several such stretches. But to count as hyperbolic it has to be larger in size than ε₂ in both, and no such range is 0.05 eV wide. Within that stretch it comes nearest at 5.72 eV, where ε is 1.6 + 8.3i across c and −4.0 + 10i along c.", "Its free electrons move almost only along one direction. Such a metal often opens a gap by a Peierls distortion, which needs a larger cell or less symmetry than the relaxation allows."]}, "run_times": {"this_property": ["r²SCAN single point with independent-particle optics (17 atoms, 325 k-points, 243 bands, k·p interpolation between the k-points): 6.4 min on 4 vCPUs (Intel Xeon)."]}}